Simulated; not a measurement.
{"formula": "AgHg2InSe4", "space_group": "Cm", "property": "relaxed structure and formation energy", "method": {"name": "r²SCAN+rVV10", "program": "dft", "known_error": "On compounds with a large volume per atom in our tests, it missed measured formation enthalpies by 0.06 eV per atom and volumes by 1.7% on average. Its competing phases and elements may have used any of our builds. Put on one zero, their energies agreed within 0.13 meV per atom in nine of ten, but about one magnetic run in fifty ended in another state."}, "notes": ["A learned potential took the relaxation's first steps, and DFT finished it. No distortion of lower symmetry was looked for, except any that an order of spins or orbitals brings, so the crystal may be unstable against one.", "The values with spin–orbit coupling rest on a further run, with no atom moved. All the others leave it out.", "The hull is built from a list of measured and predicted phases of these elements, in the same method. Most of those were relaxed by a learned potential and then loosely by DFT, which in a few left the potential's cell as it was.", "In our tests the cohesive energies of 22 transition metals missed by 0.4 eV per atom on average, and a compound carries its elements' errors in proportion.", "A label such as Hg1 counts that element's sites, in the structure's order.", "Our list of phases has no other structure of this formula, so none was compared.", "r²SCAN+rVV10 puts Cu's and Ag's filled d levels too high, so such a compound's gap is typically 0.6 to 1.1 eV too narrow, and can close."], "caution": "Some of these results are doubtful; see the notes after them.", "structure": {"cell": {"a": 15.786, "b": 4.29, "c": 7.438, "beta": 116.58}, "sites": [["Ag", "2a", 0, 0, 0], ["Hg", "2a", 0.2285, 0, 0.8406], ["Hg", "2a", 0.7594, 0, 0.4211], ["In", "2a", 0.4927, 0, 0.4447], ["Se", "2a", 0.0417, 0, 0.6841], ["Se", "2a", 0.3079, 0, 0.2674], ["Se", "2a", 0.57, 0, 0.2079], ["Se", "2a", 0.8151, 0, 0.8065]], "relaxed_in": "r²SCAN+rVV10", "before_relaxation": {"source": "a calculated one, made by putting other elements into a structure from the Materials Project or the Crystallography Open Database and relaxing it with the learned potential PET-OMat", "space_group": "Cm", "cell": {"a": 16.145, "b": 4.385, "c": 7.626, "beta": 117.43}, "sites": [["Ag", "2a", 0, 0, 0], ["Hg", "2a", 0.2408, 0, 0.8802], ["Hg", "2a", 0.7492, 0, 0.4244], ["In", "2a", 0.4954, 0, 0.4663], ["Se", "2a", 0.0496, 0, 0.703], ["Se", "2a", 0.31, 0, 0.2936], ["Se", "2a", 0.5619, 0, 0.2121], ["Se", "2a", 0.8154, 0, 0.8128]]}}, "values": {"formation_energy_eV_per_atom": -0.347, "energy_above_hull_meV_per_atom": 29, "cohesive_energy_eV_per_atom": 2.61, "band_gap_eV": 0.0, "states_at_fermi_level_per_eV_per_atom": 0.007, "unenhanced_sommerfeld_coefficient_mJ_per_K2_per_mol_of_atoms": 0.016, "density_g_per_cm3": 6.93, "volume_Å3_per_atom": 28.15, "magnetic_order": "none", "formation_energy_with_spin_orbit_eV_per_atom": -0.352, "band_gap_with_spin_orbit_eV": 0.0, "states_at_fermi_level_with_spin_orbit_per_eV_per_atom": 0.006, "dimensions_of_bonding": 3, "is_polar": true, "nearest_neighbours_Å": {"In–Se": 2.55, "Ag–Se": 2.59, "Hg–Se": 2.6}, "neighbours": {"Ag": "4 Se (2 at 2.59, 1 at 2.61 and 1 at 2.71 Å) [AgSe₄ tetrahedron, angles 100 to 114°]", "Hg1 and Hg2": "4 Se at 2.60 to 2.84 Å [HgSe₄, with angles of 97 to 119°]", "In": "4 Se (1 at 2.55, 1 at 2.61 and 2 at 2.67 Å) [InSe₄ tetrahedron, angles 105 to 115°]", "Se1": "1 Hg at 2.64 Å, 2 In at 2.67 Å and 1 Ag at 2.71 Å", "Se2": "1 In at 2.61 Å and 3 Hg (2 at 2.70 and 1 at 2.84 Å)", "Se3": "1 In at 2.55 Å, 2 Ag at 2.59 Å and 1 Hg at 2.68 Å", "Se4": "3 Hg (1 at 2.60 and 2 at 2.62 Å) and 1 Ag at 2.61 Å"}, "shortest_distances_of_other_pairs_Å": {"Ag–In": 3.99, "Hg–Hg": 3.99}, "lowest_mixture_of_other_formulas": [{"formula": "HgSe", "space_group": "P3_221", "share_of_atoms": 0.5, "formation_energy_eV_per_atom": -0.254, "structure_is_from": "the Materials Project"}, {"formula": "AgInSe2", "space_group": "I-42d", "share_of_atoms": 0.5, "formation_energy_eV_per_atom": -0.499, "structure_is_from": "the Materials Project"}], "energy_above_that_mixture_meV_per_atom": 29}, "notes_on_the_results": {"notes": ["The states at the Fermi level are averaged over about 0.1 eV. The mesh of k-points doesn't resolve so few, so they and the Sommerfeld coefficient are only rough.", "Through its 4 Se, Ag shares corners with 2 Ag (Ag–Se–Ag 112°), 6 Hg and 4 In. Through its 4 Se, each Hg shares corners with 3 Ag, 6 Hg (Hg–Se–Hg 100 to 114°) and 3 In. Through its 4 Se, In shares corners with 4 Ag, 6 Hg and 2 In (In–Se–In 107°).", "The formation energy is relative to fcc Ag, solid Hg, fcc In and trigonal Se.", "The HgSe in the mixture lies 24 meV per atom below its usual form, which is in space group F-43m (COD 9000047).", "No lower state came from starting with parallel spins.", "Any gap is under 0.05 eV, as the valence and conduction bands touch or nearly do. They are at most 0.01 eV apart.", "With spin–orbit coupling any gap is at most 0.03 eV."]}, "run_times": {"relaxation_and_ground_state": ["The learned potential PET-MAD, first guess at the structure, which DFT may not use (8 atoms): 17 s on 4 vCPUs (AMD EPYC).", "r²SCAN+rVV10 single point, 6 runs (8 atoms): from 15 s (144 k-points, light settings) to 68 s (432 k-points) on 4 vCPUs, summing to 3.0 min.", "r²SCAN+rVV10 relaxation (8 atoms, 80 k-points, 8 steps): 60 s on 4 vCPUs (Intel Xeon 6975P-C).", "r²SCAN+rVV10 single point with band energies, 3 runs (8 atoms, 192 k-points): from 27 s (bands at 16 k-points) to 62 s (bands at 283 k-points) on 4 vCPUs (Intel Xeon), summing to 2.0 min.", "r²SCAN+rVV10 single point with density of states (8 atoms, 80 k-points, 640-point k-mesh for the density of states): 99 s on 4 vCPUs (Intel Xeon Platinum 8259CL).", "r²SCAN+rVV10+SOC single point with density of states (8 atoms, 80 k-points, 640-point k-mesh for the density of states): 12 s on one H100 GPU.", "r²SCAN+rVV10+SOC single point with band energies (8 atoms, 80 k-points, bands at 12 k-points): 3.8 min on 4 vCPUs (AMD EPYC 7R43).", "Together these used 47 vCPU-minutes and 12 s of an H100."]}}